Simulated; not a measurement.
{"material": "amorphous Zr₇₇Y₂₃ oxide", "nominal_atomic_percent": {"O": 65.34, "Y": 7.97, "Zr": 26.69}, "how_its_cells_were_made": "The learned potential PET-MAD-S 1.6 cooled 6 melts of about 100 atoms (starting temperature 3700 to 4400 K) at 97 to 290 K/ps, with its pressure corrected to DFT's, to 45% of their starting temperature, and then to 300 K in a few ps. VASP, in r²SCAN+rVV10 without spin, then relaxed each glass's atoms and volume at 0 K. Springs kept the hot anions from pairing. So fast a quench leaves more disorder than a real glass has, and the composition may really crystallise or unmix.", "cell": "Number 4 of 6. One cell's values scatter about the glass's.", "atoms_in_the_cell": {"O": 66, "Y": 8, "Zr": 27}, "structure": {"method": "A learned potential's quench, last relaxed in r²SCAN+rVV10 by our DFT code.", "cubic_cell_side_angstrom": 10.97, "positions_angstrom": {"O": [[5.17, 7.48, 9.74], [0.37, 6.22, 2.56], [0.03, 9.93, 2.23], [6.92, 8.32, 7.67], [9.63, 6.67, 7.66], [3.97, 10.04, 3.49], [4.93, 0.77, 6.5], [7.09, 5.03, 6.74], [10.43, 3.67, 4.4], [5.12, 9.49, 0.49], [5.81, 3.22, 9.05], [6.77, 0.39, 9.63], [9.98, 5.57, 10.62], [1.74, 8.52, 3.73], [7.36, 5.2, 9.57], [8.87, 8.64, 2.82], [5.28, 5.41, 0.36], [8.46, 2.73, 9.92], [10.0, 0.44, 10.67], [9.8, 9.18, 5.52], [6.06, 8.23, 2.74], [1.78, 1.01, 6.75], [9.04, 1.28, 4.84], [7.41, 3.31, 1.66], [4.33, 1.14, 10.25], [1.75, 3.59, 5.76], [1.9, 4.13, 2.36], [3.28, 4.64, 9.44], [2.41, 9.46, 1.26], [4.63, 6.23, 7.62], [8.56, 9.73, 8.95], [3.49, 2.39, 8.03], [7.38, 1.7, 7.52], [2.47, 1.51, 4.09], [1.83, 0.67, 9.78], [3.8, 3.19, 0.66], [7.17, 10.49, 4.07], [1.77, 6.28, 0.27], [1.95, 6.91, 7.71], [7.29, 3.14, 4.56], [7.38, 0.04, 1.33], [10.93, 6.15, 5.35], [4.95, 1.07, 1.89], [8.52, 5.27, 3.84], [4.66, 8.22, 6.06], [9.8, 1.26, 2.45], [2.37, 9.43, 6.79], [0.45, 0.0, 4.59], [2.28, 9.03, 9.41], [10.93, 8.92, 7.92], [5.82, 6.29, 4.44], [2.6, 6.16, 4.98], [7.42, 8.35, 0.01], [1.93, 1.14, 1.64], [9.92, 3.59, 1.49], [9.48, 3.69, 7.04], [1.0, 3.18, 10.8], [4.63, 10.0, 8.73], [8.08, 7.25, 5.53], [10.34, 0.74, 7.75], [4.38, 4.32, 2.9], [10.76, 8.23, 0.15], [4.46, 3.91, 6.07], [7.47, 6.23, 1.52], [3.87, 7.01, 1.89], [4.9, 2.18, 4.28]], "Y": [[0.35, 7.18, 9.29], [10.93, 1.96, 5.89], [6.81, 1.17, 5.35], [3.96, 7.84, 3.97], [9.12, 9.56, 0.74], [0.92, 8.09, 5.79], [2.82, 5.0, 7.08], [6.38, 1.78, 0.43]], "Zr": [[1.19, 10.61, 8.08], [8.99, 8.48, 7.22], [2.83, 2.57, 9.95], [7.79, 3.67, 8.18], [3.43, 5.2, 1.18], [9.18, 5.31, 5.8], [8.83, 0.8, 9.03], [5.28, 1.27, 8.38], [3.34, 10.25, 10.64], [5.75, 7.41, 0.83], [1.18, 4.96, 4.19], [9.59, 10.44, 3.88], [8.24, 4.7, 0.37], [3.39, 2.01, 5.88], [5.87, 10.3, 2.52], [5.6, 4.2, 4.49], [0.38, 4.91, 0.93], [3.6, 8.28, 7.88], [1.94, 10.6, 3.22], [7.75, 7.1, 3.4], [8.88, 2.95, 3.27], [6.49, 9.26, 9.47], [5.24, 5.26, 9.33], [0.09, 1.61, 0.92], [3.6, 2.37, 2.6], [1.03, 8.05, 1.7], [6.18, 6.92, 6.38]]}}, "density": {"method": "The volume that VASP's r²SCAN+rVV10 gave after the learned potential's quench.", "known_error": "It was 4% from the measured density (root mean square) in 45 oxide glasses and dense films.", "g_per_cm3": 5.32}, "thermal_conductivity": {"method": "Calculated by the harmonic theory of Allen and Feldman, in r²SCAN+rVV10 without spin, by our plane-wave PAW DFT code. That relaxed the cell's atoms again at its volume, to 0.003 eV/Å, and found its force constants by perturbation theory, at 500 eV and Γ. They were interpolated to 4×4×4 wavevectors, with the long-ranged forces of the Born charges. A mode's diffusivity sums its couplings to the others by the heat flux, and we gave that sum's delta function a Gaussian's standard deviation of 1.1 meV, which is four spacings of the lower half of the modes. The modes have Bose–Einstein statistics, and the structure is frozen at every temperature. Anharmonicity, the long free paths of sound waves, any electrons' heat and a film's interfaces are left out.", "known_error": "It usually reads low, and it failed its check on films. For about 55 bulk oxide glasses at room temperature, it gave a median 0.8 of the measured value, and 0.65 to 1.1 for eight in ten. About a quarter of those were measured as diffusivities, which we multiplied by our own heat capacities. For 19 oxide and nitride films the median was 0.8 too, but that range was 0.5 to 1.6, and it predicted the changes between one laboratory's films no better than assuming none. In–Zn and In–Ga–Zn oxides read 0.45 to 0.75, and no oxide of Hf or Zr could be checked. Other temperatures are nearly unchecked, and the cold values can be much lower still, as Si₃N₄'s was at 100 K.", "cautions": ["Some of these results are doubtful; see the notes after them."], "at_300_k_w_per_m_k": 0.981, "along_x_y_and_z_at_300_k_w_per_m_k": [0.959, 0.974, 1.01], "by_temperature_w_per_m_k": {"100 K": 0.487, "150 K": 0.685, "200 K": 0.822, "250 K": 0.916, "300 K": 0.981, "400 K": 1.06, "500 K": 1.1, "600 K": 1.13}, "notes_on_the_results": {"cautions": ["In this cell, some interpolated modes away from Γ are imaginary, and are left out."]}}, "dielectric_response": {"method": "Perturbation theory in r²SCAN+rVV10 by our DFT code, on a shifted 2×2×2 mesh, with the ions' part from the harmonic modes at Γ. One soft mode can dominate that part in a cell.", "known_error": "These weren't themselves checked against measurements. In 356 oxide cells both constants were a median 2% above those of a method in VASP, whose static constant erred by about 25% against measured oxides. That one was 1.6 to 1.8 times too high for five of nine films with much La or Zr, and only 0.4 to 0.6 of the four highest measured constants, those of Nb₂O₅, SrTa₂O₆, LaLuO₃ and a bismuth borate.", "electronic_dielectric_constant": 4.43, "static_dielectric_constant": 22.4, "mean_born_charges_e": {"O": -2.53, "Y": 3.94, "Zr": 5.03}}, "notes_on_the_results": {"remarks": ["5 of the 6 melts showed Bragg peaks at first, and ended amorphous only when cooled again, faster."]}, "run_times": ["r²SCAN+rVV10 relaxation, perturbation theory with a field and Allen–Feldman sums in our DFT code (101 atoms): 696 s on 16 vCPUs (AMD EPYC)."]}